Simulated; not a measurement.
{"series": "F at the O vacancy of amorphous Si₄O₅N₂ in a stack of Si₄O₅N₂ on Si(001), by its depth at interface 1, Si(001) under Si₄O₅N₂", "what_changes": "its depth, and with it the local bonds and strain, which differ from site to site", "about": "These values are gathered from the members' own records, and the series may have further members that aren't given here. A pair of members is compared in the methods that have both. The methods disagree on it if two put it in opposite orders, each by more than any stated margin, and it's otherwise too close to tell if one is within that margin. Signs are counted likewise. A percentage is null where the mean size is within the margin. Agreement between methods doesn't show that they're right.", "quantities": [{"quantity": "the binding energy against the free atoms or radicals, in eV, with the Fermi level at mid-gap in Si", "methods_and_checks": ["Plane-wave PAW DFT, with waves that fade out about a cutoff of 510 eV and end at 561, the one k-point (¼, ¼, ¼) and 0.01 eV of Gaussian smearing. The meta-GGA r²SCAN and the screened hybrid HSE06 each relaxed all the atoms, at a fixed lattice. The learned potential PET-MAD proposed the forms. Each defect is in its lowest held charge, and a group such as OH is whole unless a note says otherwise. A layer's band edges are calculated apart, in the same functional on a k-mesh, and lined up by the potential at its inner atoms. They are the bulk material's, and lack a thin layer's confinement, though a monolayer's are those of the lone sheet. A crystal's have r²SCAN's shift from spin–orbit coupling, which nothing else has, and a glass's lie in the tails of its bands. Against 10 measured activation energies of H₂'s reaction with dangling bonds and of the H's loss, with zero-point terms, HSE06 was 0.35 eV off on average (16% of their size). That missed our marks, but beat predicting no change between like cases. The others' mean misses were: HISS 0.36 eV (17%), r²SCAN 0.39 eV (18%). At the Si and Ge of a channel, its barriers counted from H₂ in the gas were on average 0.33 eV too low (21%), and its energies to free an H atom 0.48 eV too high (18%). Some of the measured barriers count from H₂ dissolved in the oxide, which could move that first error by 0.1 eV (6%) either way. Those are all in Si, SiGe, SiC or SiO₂, and no other material's, passivant's or step's energy was checked. r²SCAN's anharmonic X–H stretches were on average 2.6% from 12 measured ones, some of them on free surfaces. That failed our check, as it did no better between like cases than predicting no change. Against 10 measured levels of dangling bonds at Si and SiC under SiO₂, HSE06 was 0.58 eV off on average (28% of the gap). That failed our check, as it did no better between like cases than predicting no change. On Si its +1/0 levels were on average 0.31 eV too low (28%), and its 0/−1 levels 0.13 eV too high (12%). On SiC those of a C adatom over a second-layer C, which may not be the measured centre, were 2.01 eV too high (62%). Against 46 measured levels of main-group defects in bulk crystals, placed in the middle of such stacks' channels, HSE06 gave a value for 43, and was 0.13 eV off on average (7% of the gap). That missed our marks, but beat predicting no change between like cases. Against 24 measured levels of transition metals placed likewise, HSE06 was 0.18 eV off on average (13% of the gap). That passed our check. Against 9 measured levels in insulators, which are less surely assigned, HSE06 gave a value for 7, and was 0.54 eV off on average (8% of the insulator's calculated gap), mostly too low. That missed our marks, but beat predicting no change between like cases. Against 36 measured valence offsets at insulators, HSE06 was 0.73 eV off on average (36% of their size), mostly too low. That missed our marks, but beat predicting no change between like cases. HSE06's isotropic hyperfine couplings were a median of 22% from 9 measured ones. That missed our marks, but beat predicting no change between like cases."], "members": [{"member": "at a depth of 0.3 Å (O224, which was bonded to two Si)", "HSE06": 4.4, "HISS": 4.6, "r²SCAN": 4.64}, {"member": "at a depth of 0.6 Å (O213, which was bonded to two Si)", "HSE06": 5.7, "HISS": 5.99, "r²SCAN": 5.94}, {"member": "at a depth of 1.5 Å (O231, which was bonded to two Si)", "note": "At mid-gap HSE06 has the charge 0 when bare, and +1 with the passivant. In HSE06's charge 0 the passivant has left the defect's own atoms, and bonds to Si115. In HSE06's charge −1 the passivant has left the defect's own atoms, and bonds to Si115. With the passivant: In HSE06's charge 0 the defect's rebonding has left Si106 short of a bond, about 4 Å away and 2.6 Å into the Si from interface 1, Si(001) under Si₄O₅N₂. In charge 0 an unpaired electron is centred there. A carrier on such an atom counts as staying at the defect, but the place given and the model of the images don't follow it there. ", "HSE06": 4.27, "HISS": 4.51, "r²SCAN": 4.43}, {"member": "at a depth of 4.7 Å (O212, which was bonded to two Si)", "note": "At mid-gap HSE06 has the charge 0 when bare, and +1 with the passivant. Bare: In HSE06's charge +2 and +1 a neighbouring H has moved into the vacant site and left its own, which makes another defect. So a level between such a charge and another joins two different defects. Bare: In HSE06's charge +2 and +1 the defect's rebonding has left Si147 short of a bond, about 5 Å away and 4.1 Å into the amorphous Si₄O₅N₂ from interface 1, Si(001) under Si₄O₅N₂. In charge +1 an unpaired electron is centred there. A carrier on such an atom counts as staying at the defect, but the place given and the model of the images don't follow it there. Bare: In HSE06's charge +2 and +1 one of the stack's own H atoms has left its bond (Si147–H148), which makes another defect. Its energy and levels include that reaction.", "HSE06": 5.77, "HISS": 6.18, "r²SCAN": 5.95}], "agreement": {"margin": 0.05, "all methods": {"on_each_member's_sign": {"agree": 4, "disagree": 0}, "on_each_pair's_order": {"agree": 5, "disagree": 0, "too_close_to_tell": 1}}, "HISS against HSE06": {"on_each_member's_sign": {"agree": 4, "disagree": 0}, "on_each_pair's_order": {"agree": 6, "disagree": 0}, "mean_difference": 0.285, "mean_absolute_difference_as_percent_of_the_mean_size": 5.7, "mean_absolute_difference_in_changes_between_members_as_percent_of_their_mean_size": 11.7}, "r²SCAN against HSE06": {"on_each_member's_sign": {"agree": 4, "disagree": 0}, "on_each_pair's_order": {"agree": 5, "disagree": 0, "too_close_to_tell": 1}, "mean_difference": 0.205, "mean_absolute_difference_as_percent_of_the_mean_size": 4.1, "mean_absolute_difference_in_changes_between_members_as_percent_of_their_mean_size": 5.2}}}, {"quantity": "the energy that passivation takes up, in eV, with atoms exchanged with their elements and the Fermi level at mid-gap in Si", "methods_and_checks": ["Plane-wave PAW DFT, with waves that fade out about a cutoff of 510 eV and end at 561, the one k-point (¼, ¼, ¼) and 0.01 eV of Gaussian smearing. The meta-GGA r²SCAN and the screened hybrid HSE06 each relaxed all the atoms, at a fixed lattice. The learned potential PET-MAD proposed the forms. Each defect is in its lowest held charge, and a group such as OH is whole unless a note says otherwise. A layer's band edges are calculated apart, in the same functional on a k-mesh, and lined up by the potential at its inner atoms. They are the bulk material's, and lack a thin layer's confinement, though a monolayer's are those of the lone sheet. A crystal's have r²SCAN's shift from spin–orbit coupling, which nothing else has, and a glass's lie in the tails of its bands. Against 10 measured activation energies of H₂'s reaction with dangling bonds and of the H's loss, with zero-point terms, HSE06 was 0.35 eV off on average (16% of their size). That missed our marks, but beat predicting no change between like cases. The others' mean misses were: HISS 0.36 eV (17%), r²SCAN 0.39 eV (18%). At the Si and Ge of a channel, its barriers counted from H₂ in the gas were on average 0.33 eV too low (21%), and its energies to free an H atom 0.48 eV too high (18%). Some of the measured barriers count from H₂ dissolved in the oxide, which could move that first error by 0.1 eV (6%) either way. Those are all in Si, SiGe, SiC or SiO₂, and no other material's, passivant's or step's energy was checked. r²SCAN's anharmonic X–H stretches were on average 2.6% from 12 measured ones, some of them on free surfaces. That failed our check, as it did no better between like cases than predicting no change. Against 10 measured levels of dangling bonds at Si and SiC under SiO₂, HSE06 was 0.58 eV off on average (28% of the gap). That failed our check, as it did no better between like cases than predicting no change. On Si its +1/0 levels were on average 0.31 eV too low (28%), and its 0/−1 levels 0.13 eV too high (12%). On SiC those of a C adatom over a second-layer C, which may not be the measured centre, were 2.01 eV too high (62%). Against 46 measured levels of main-group defects in bulk crystals, placed in the middle of such stacks' channels, HSE06 gave a value for 43, and was 0.13 eV off on average (7% of the gap). That missed our marks, but beat predicting no change between like cases. Against 24 measured levels of transition metals placed likewise, HSE06 was 0.18 eV off on average (13% of the gap). That passed our check. Against 9 measured levels in insulators, which are less surely assigned, HSE06 gave a value for 7, and was 0.54 eV off on average (8% of the insulator's calculated gap), mostly too low. That missed our marks, but beat predicting no change between like cases. Against 36 measured valence offsets at insulators, HSE06 was 0.73 eV off on average (36% of their size), mostly too low. That missed our marks, but beat predicting no change between like cases. HSE06's isotropic hyperfine couplings were a median of 22% from 9 measured ones. That missed our marks, but beat predicting no change between like cases."], "members": [{"member": "at a depth of 0.3 Å (O224, which was bonded to two Si)", "HSE06": -3.62, "HISS": -3.95, "r²SCAN": -3.79}, {"member": "at a depth of 0.6 Å (O213, which was bonded to two Si)", "HSE06": -4.93, "HISS": -5.34, "r²SCAN": -5.09}, {"member": "at a depth of 1.5 Å (O231, which was bonded to two Si)", "note": "At mid-gap HSE06 has the charge 0 when bare, and +1 with the passivant. In HSE06's charge 0 the passivant has left the defect's own atoms, and bonds to Si115. In HSE06's charge −1 the passivant has left the defect's own atoms, and bonds to Si115. With the passivant: In HSE06's charge 0 the defect's rebonding has left Si106 short of a bond, about 4 Å away and 2.6 Å into the Si from interface 1, Si(001) under Si₄O₅N₂. In charge 0 an unpaired electron is centred there. A carrier on such an atom counts as staying at the defect, but the place given and the model of the images don't follow it there. ", "HSE06": -3.49, "HISS": -3.86, "r²SCAN": -3.58}, {"member": "at a depth of 4.7 Å (O212, which was bonded to two Si)", "note": "At mid-gap HSE06 has the charge 0 when bare, and +1 with the passivant. Bare: In HSE06's charge +2 and +1 a neighbouring H has moved into the vacant site and left its own, which makes another defect. So a level between such a charge and another joins two different defects. Bare: In HSE06's charge +2 and +1 the defect's rebonding has left Si147 short of a bond, about 5 Å away and 4.1 Å into the amorphous Si₄O₅N₂ from interface 1, Si(001) under Si₄O₅N₂. In charge +1 an unpaired electron is centred there. A carrier on such an atom counts as staying at the defect, but the place given and the model of the images don't follow it there. Bare: In HSE06's charge +2 and +1 one of the stack's own H atoms has left its bond (Si147–H148), which makes another defect. Its energy and levels include that reaction.", "HSE06": -5.0, "HISS": -5.53, "r²SCAN": -5.1}], "agreement": {"margin": 0.05, "all methods": {"on_each_member's_sign": {"agree": 4, "disagree": 0}, "on_each_pair's_order": {"agree": 5, "disagree": 0, "too_close_to_tell": 1}}, "HISS against HSE06": {"on_each_member's_sign": {"agree": 4, "disagree": 0}, "on_each_pair's_order": {"agree": 6, "disagree": 0}, "mean_difference": -0.41, "mean_absolute_difference_as_percent_of_the_mean_size": 9.6, "mean_absolute_difference_in_changes_between_members_as_percent_of_their_mean_size": 11.0}, "r²SCAN against HSE06": {"on_each_member's_sign": {"agree": 4, "disagree": 0}, "on_each_pair's_order": {"agree": 5, "disagree": 0, "too_close_to_tell": 1}, "mean_difference": -0.13, "mean_absolute_difference_as_percent_of_the_mean_size": 3.1, "mean_absolute_difference_in_changes_between_members_as_percent_of_their_mean_size": 5.1}}}, {"quantity": "the level +1/0 with the passivant, in eV over the valence edge of Si"}, {"quantity": "the level 0/−1 with the passivant, in eV over the valence edge of Si"}]}